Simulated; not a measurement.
{"material": "amorphous Zr₇₅Ti₁₈Si₇", "nominal_atomic_percent": {"Si": 7.0, "Ti": 18.0, "Zr": 75.0}, "how_its_cells_were_made": "The learned potential PET-MAD-S 1.6 cooled 6 melts of about 100 atoms (starting temperature 2200 to 2500 K) at 25 to 76 K/ps, with its pressure corrected to DFT's, to 45% of their starting temperature, and then to 300 K in a few ps. VASP, in r²SCAN at one k-point, without spin, then relaxed each glass's atoms and volume at 0 K. So fast a quench leaves more disorder than a real glass has, and the composition may really crystallise or unmix.", "cell": "Number 3 of 6. One cell's values scatter about the glass's.", "atoms_in_the_cell": {"Si": 7, "Ti": 18, "Zr": 75}, "structure": {"method": "A learned potential's quench, relaxed in r²SCAN by VASP.", "cubic_cell_side_angstrom": 12.91, "positions_angstrom": {"Si": [[12.23, 10.65, 6.38], [2.41, 10.44, 1.95], [2.63, 12.79, 4.9], [2.46, 6.22, 6.89], [1.88, 2.79, 9.42], [7.33, 2.3, 4.0], [3.47, 4.11, 3.2]], "Ti": [[5.74, 0.97, 9.01], [12.7, 9.39, 8.71], [11.36, 8.4, 1.52], [6.35, 1.64, 6.38], [2.28, 5.9, 1.66], [3.48, 4.74, 8.85], [6.12, 3.72, 8.31], [8.93, 1.7, 12.57], [8.06, 12.68, 10.28], [4.67, 1.64, 4.05], [11.95, 1.25, 3.2], [3.1, 10.04, 4.5], [11.43, 9.04, 4.3], [12.8, 1.47, 8.6], [12.78, 10.73, 1.14], [6.57, 2.13, 1.52], [1.65, 8.98, 12.86], [4.53, 11.96, 2.58]], "Zr": [[3.99, 2.43, 10.97], [9.71, 10.08, 9.76], [6.68, 9.8, 2.3], [12.51, 4.33, 9.96], [11.77, 5.69, 2.35], [7.9, 4.45, 0.38], [7.85, 11.91, 7.32], [8.71, 7.38, 2.48], [10.31, 6.38, 4.98], [1.14, 5.56, 4.47], [10.28, 8.84, 7.1], [5.06, 12.68, 11.6], [10.97, 7.11, 9.71], [5.65, 9.37, 5.15], [11.72, 3.64, 4.76], [5.0, 12.09, 5.97], [0.9, 1.74, 11.72], [10.41, 11.92, 4.82], [10.68, 1.41, 10.46], [4.18, 8.2, 2.13], [6.8, 2.33, 11.35], [11.14, 3.48, 0.15], [2.13, 11.95, 12.52], [8.0, 7.39, 10.4], [11.96, 9.22, 11.69], [9.19, 4.33, 10.57], [2.28, 4.56, 11.65], [3.43, 7.1, 12.18], [6.42, 7.29, 0.09], [0.09, 6.27, 12.57], [0.44, 11.12, 3.96], [4.77, 4.58, 0.6], [2.54, 9.88, 10.25], [3.79, 6.93, 4.6], [3.75, 1.88, 1.22], [8.66, 6.04, 7.88], [9.17, 4.2, 3.07], [12.28, 6.33, 7.31], [5.52, 6.34, 7.42], [7.15, 12.27, 0.78], [1.02, 3.85, 7.09], [4.89, 11.13, 8.78], [4.94, 7.95, 9.91], [6.13, 4.7, 3.25], [7.25, 12.47, 3.95], [1.82, 11.38, 7.19], [7.96, 4.11, 5.95], [1.75, 2.47, 4.42], [4.55, 10.09, 12.86], [6.89, 10.2, 10.82], [1.48, 7.0, 9.54], [10.78, 12.34, 8.01], [1.0, 8.52, 6.0], [1.09, 8.19, 2.84], [4.12, 4.11, 5.9], [9.83, 11.01, 2.25], [2.49, 0.03, 9.62], [10.05, 6.5, 12.74], [12.72, 11.87, 10.5], [10.0, 11.76, 12.25], [8.38, 2.02, 8.5], [9.31, 1.16, 2.31], [9.55, 1.48, 5.62], [5.72, 5.16, 10.77], [8.54, 9.65, 4.89], [3.23, 1.59, 7.16], [10.78, 3.58, 7.64], [12.74, 0.7, 5.89], [1.69, 0.28, 2.27], [3.56, 8.75, 7.41], [8.78, 9.21, 12.88], [7.29, 6.93, 5.12], [11.91, 0.49, 0.49], [7.08, 8.99, 7.85], [0.9, 3.3, 1.59]]}}, "density": {"method": "The volume that VASP's r²SCAN gave after the learned potential's quench.", "known_error": "Against 31 measured amorphous metals it was 3% high on average, and its root-mean-square error in a change was 9%.", "g_per_cm3": 6.1}, "resistivity": {"method": "Calculated by the Kubo–Greenwood formula, in r²SCAN without spin, by our plane-wave PAW DFT code, at 500 eV on a shifted 3×3×3 mesh. The formula's delta function is broadened to a half-width of 0.1 eV at 1/e of its height. The conductivity is averaged over the axes. The structure is VASP's relaxed one, with no thermal motion, so the temperature enters only by the Fermi function. Spin–orbit coupling, localisation beyond the cell, and a real sample's impurities, voids and surfaces are left out.", "known_error": "It narrowly missed our bar on 93 measured amorphous metals with under 40% of Mn, Fe and Co. It was about 10% low on average, and the root-mean-square error of the logarithm was 26% (32% among films), against 53% for one constant. By a split made afterwards, the 71 that are based on transition metals give 21% against 28%, with 83% of clearly different pairs in the right order, where our bar is 85%. All ten that measure over 300 µΩ cm came out at 0.4 to 0.7 of that. Only one of the 93 held nitrogen, and none was a boride or phosphide of an early transition metal.", "at_300_k_microohm_cm": 153.0, "at_other_broadenings_microohm_cm": {"0.05 eV": 156.0, "0.2 eV": 149.0, "0.4 eV": 147.0}, "notes_on_the_results": {"cautions": ["Among the checked alloys that were calculated at 100 to 200 µΩ cm, one constant did as well as this method (22%), so a small difference from another such alloy may not be real."]}}, "density_of_states": {"method": "Our sums over the same levels, in r²SCAN without spin, by our plane-wave PAW DFT code, each broadened by exp(−x²/s²) with s = 0.15 eV, and counting both spins.", "known_error": "It wasn't checked against measurements. A measured Sommerfeld coefficient is larger than the bare one, by the electrons' coupling to vibrations and spins.", "at_the_fermi_level_per_ev_and_atom": 1.2}, "run_times": ["r²SCAN ground state and Kubo–Greenwood sums in our DFT code (100 atoms): 443 s on 16 vCPUs (AMD EPYC)."]}